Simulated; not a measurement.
{"formula": "Rh6AuZn5", "space_group": "Immm", "property": "orbital make-up of the electronic states", "method": {"name": "r²SCAN, with Löwdin's projections of the states", "program": "our DFT code", "known_error": "In our tests on 61 crystals, our DFT code and VASP agreed within 0.05 eV on a centre and 1 point on a share nine times in ten, but another choice of orbitals often changes a share by 10 to 60% of itself, and typically moves a centre by 0.1 eV, or by 0.3 for an early metal's d and 0.7 for a metal's p."}, "notes": ["Our DFT code projects the states on free atoms' orbitals, made orthogonal by Löwdin's method, and our own script averages over energy, so counts and shares are approximate.", "A shell's centre is the mean energy of the middle 80% of its filled states, over all its element's atoms, and its marks are the means around their 10% and 90% points. Its count includes its share of the bonds, so a formally empty shell has one too.", "In our tests against measurement (in arXiv:1505.05245 and arXiv:2007.11150), r²SCAN put the d states of Zn and Cd 1.6 to 3.2 eV too high.", "Energies are from the Fermi level, and states are counted down to −12 eV, or −17 for Zn 3d. A shell may have gaps between its marks, so its centre is a mean and needn't be a level. Weight in a distant band can pull a mark far out, and the centre too.", "Densities of states are of both spins, and are converged to about 5%, except beside narrow peaks and in dips. Those at the Fermi level are averaged over about 0.1 eV, so beside a steep edge they take in its tail.", "The rest of the states lies in shells that aren't named, such as most elements' outer s, or in no orbital, as between the atoms. Most metals' empty p shells aren't projected on, so their neighbours' counts and shares take in part of that weight.", "These states are calculated without spin–orbit coupling, which would split Au 5d."], "structure": {"cell": {"a": 4.255, "b": 6.091, "c": 12.735}, "sites": [["Rh", "4g", 0, 0.2676, 0], ["Rh", "8l", 0, 0.2413, 0.3301], ["Au", "2b", 0, 0.5, 0.5], ["Zn", "2c", 0.5, 0.5, 0], ["Zn", "4i", 0, 0, 0.1616], ["Zn", "4j", 0.5, 0, 0.3299]], "relaxed_in": "r²SCAN", "starting_structure": "a calculated one from the Alexandria database"}, "values": {"filled_shells": {"Rh 4d": {"electrons_per_atom": 8.6, "centre_eV": -2.02, "lower_mark_eV": -4.9, "upper_mark_eV": -0.5}, "Au 5d": {"electrons_per_atom": 9.6, "centre_eV": -4.82, "lower_mark_eV": -6.3, "upper_mark_eV": -1.7}, "Zn 3d": {"electrons_per_atom": 10.0, "centre_eV": -6.78, "lower_mark_eV": -7.1, "upper_mark_eV": -5.8}}, "states_at_the_fermi_level_per_eV_per_atom": 0.78, "mean_states_per_eV_per_atom_in_ranges_from_the_fermi_level": {"−1.5 to 0 eV": 1.31, "−0.3 to 0 eV": 0.82, "0 to 0.3 eV": 0.68, "0 to 1.5 eV": 0.31}, "shares_at_the_fermi_level_percent": {"Rh 4d": 79, "Au 5d": 7, "Zn 3d": 1, "the rest": 12}, "states_at_the_fermi_level_per_eV_per_atom_of_its_element": {"Rh 4d": 1.24, "Au 5d": 0.67, "Zn 3d": 0.023}}, "ground_state": {"method": "r²SCAN", "program": "our DFT code", "energy_above_hull_meV_per_atom": 68, "magnetic_order": "none"}, "notes_on_the_results": {"notes": ["Within 1.5 eV of the Fermi level the density of states, per eV and atom and averaged over about 0.1 eV, is highest (1.67) at −0.60 eV. Within 1.5 eV of the Fermi level it is lowest (0.14) at +0.85 eV."]}, "run_times": {"this_property": ["Our DFT code, r²SCAN single point with density of states (12 atoms, 9×9×9 k-mesh, 16×16×16 k-mesh for the density of states): 45 s on 16 vCPUs (AMD EPYC)."]}}